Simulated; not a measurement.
{"formula": "Ir5CuGa4", "space_group": "P4/mmm", "property": "Mössbauer parameters", "of": {"nucleus": "193Ir"}, "method": {"name": "r²SCAN", "program": "dft", "known_error": "These runs use's own PAW data, which differ from the ground state's."}, "notes": ["Spin–orbit coupling is left out, which can move the gradients at and beside Ir. In our tests it moved some heavy elements' by next to nothing, and Bi's in Bi₂Se₃ by over half."], "caution": "Some of these results are doubtful; see the notes after them.", "structure": {"cell": {"a": 3.018, "c": 14.966}, "sites": [["Ir", "1a", 0, 0, 0], ["Ir", "2g", 0, 0, 0.2], ["Ir", "2g", 0, 0, 0.3997], ["Cu", "1d", 0.5, 0.5, 0.5], ["Ga", "2h", 0.5, 0.5, 0.1022], ["Ga", "2h", 0.5, 0.5, 0.3078]], "relaxed_in": "r²SCAN", "starting_structure": "a calculated one from the Alexandria database"}, "values": {"sites": {"Ir1": {"isomer_shift_mm_per_s": -1.24, "quadrupole_splitting_mm_per_s": -0.45, "Vzz_1e21_V_per_m2": -2.92, "asymmetry": 0, "Vzz_axis": "along c"}, "Ir2": {"isomer_shift_mm_per_s": -1.26, "quadrupole_splitting_mm_per_s": -0.44, "Vzz_1e21_V_per_m2": -2.84, "asymmetry": 0, "Vzz_axis": "along c"}, "Ir3": {"isomer_shift_mm_per_s": -1.05, "quadrupole_splitting_mm_per_s": 0.24, "Vzz_1e21_V_per_m2": 1.55, "asymmetry": 0, "Vzz_axis": "along c"}}, "mean_isomer_shift_mm_per_s": -1.17}, "ground_state": {"method": "r²SCAN", "program": "dft", "energy_above_hull_meV_per_atom": 36, "magnetic_order": "none"}, "notes_on_the_results": {"notes": ["The parameters are for atoms at rest. Velocities are for the γ ray of 73 keV. The splitting has the sign of eQVzz, for the ground level's tabulated quadrupole moment Q of +751 mb (Stone, IAEA, INDC(NDS)-0833, 2021). A site's number counts its element's sites in the structure's order.", "At Ir1, a coarser mesh of k-points changes the quadrupole splitting by 0.05 mm/s.", "At Ir2, a coarser mesh of k-points changes the quadrupole splitting by 0.04 mm/s.", "At Ir3, a coarser mesh of k-points changes the quadrupole splitting by 0.02 mm/s.", "By Löwdin's projections in the DFT code, Ir1's d orbitals hold 8.14 electrons, and dxy + dx²−y² − (dxz + dyz)/2 − dz² is +0.01, with z along the axis of Vzz; Ir2's d orbitals hold 8.14 electrons, and dxy + dx²−y² − (dxz + dyz)/2 − dz² is 0.00, with z along the axis of Vzz; Ir3's d orbitals hold 8.19 electrons, and dxy + dx²−y² − (dxz + dyz)/2 − dz² is −0.01, with z along the axis of Vzz. These counts move charge from anions to cations, so they compare only between sites with like neighbours, and to about 0.03 electron. A positive imbalance makes Vzz more positive, but uneven p orbitals, which aren't counted, often outweigh it.", "The isomer shift is against Ir metal, from the density at the nucleus by a straight line that is fitted to the measured shifts of 7 sites. So few sites make the known error itself unsure, and five of them are complex ions, which we calculated in salts of our own choice."]}, "run_times": {"this_property": ["r²SCAN single point with electric field gradients (10 atoms, 2,888 k-points): 2.7 min on 4 vCPUs (Intel Xeon).", "r²SCAN single point with electric field gradients on a coarser k-mesh as a check (10 atoms, 1,350 k-points): 51 s on 4 vCPUs (Intel Xeon).", "r²SCAN single point (10 atoms, 676 k-points): 26 s on 4 vCPUs (AMD EPYC).", "Together these used 16 vCPU-minutes."]}}